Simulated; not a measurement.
{"formula": "La2MgGa7", "space_group": "P-4m2", "property": "electric field gradients and quadrupole couplings", "method": {"name": "r²SCAN", "program": "dft", "known_error": "In our tests on 74 crystals, 83 quadrupole couplings of various elements lay typically 10% from the measured ones, and within 25% four times in five, though small ones can be far off."}, "notes": ["The gradients are for atoms at rest. Vzz is the tensor's principal value of largest size. A coupling is the size of eQVzz/h, for the isotope's tabulated quadrupole moment Q (Stone, IAEA, INDC(NDS)-0833, 2021). A site's number counts its element's sites in the structure's order."], "caution": "Some of these results are doubtful; see the notes after them.", "structure": {"cell": {"a": 4.391, "c": 10.779}, "sites": [["La", "2g", 0, 0.5, 0.2591], ["Mg", "1a", 0, 0, 0], ["Ga", "1b", 0.5, 0.5, 0], ["Ga", "1c", 0.5, 0.5, 0.5], ["Ga", "1d", 0, 0, 0.5], ["Ga", "2g", 0, 0.5, 0.6281], ["Ga", "2g", 0, 0.5, 0.8582]], "relaxed_in": "r²SCAN", "starting_structure": "a calculated one from the Alexandria database"}, "values": {"sites": {"La": {"Vzz_1e21_V_per_m2": 5.39, "asymmetry": 0.66, "isotope": "139La", "quadrupole_coupling_size_MHz": 26.9, "highest_NQR_line_MHz": 5.49}, "Mg": {"Vzz_1e21_V_per_m2": -1.49, "asymmetry": 0.0, "isotope": "25Mg", "quadrupole_coupling_size_MHz": 7.15, "highest_NQR_line_MHz": 2.15}, "Ga1": {"Vzz_1e21_V_per_m2": -1.89, "asymmetry": 0.0, "Vzz_axis": "along c", "isotope": "69Ga", "quadrupole_coupling_size_MHz": 7.81, "highest_NQR_line_MHz": 3.91}, "Ga2": {"Vzz_1e21_V_per_m2": -5.92, "asymmetry": 0.0, "Vzz_axis": "along c", "isotope": "69Ga", "quadrupole_coupling_size_MHz": 24.5, "highest_NQR_line_MHz": 12.2}, "Ga3": {"Vzz_1e21_V_per_m2": -6.15, "asymmetry": 0.0, "Vzz_axis": "along c", "isotope": "69Ga", "quadrupole_coupling_size_MHz": 25.4, "highest_NQR_line_MHz": 12.7}, "Ga4": {"Vzz_1e21_V_per_m2": 0.43, "asymmetry": 0.11, "Vzz_axis": "along c (towards a neighbouring Ga)", "isotope": "69Ga", "quadrupole_coupling_size_MHz": 1.76, "highest_NQR_line_MHz": 0.884}, "Ga5": {"Vzz_1e21_V_per_m2": -5.71, "asymmetry": 0.13, "Vzz_axis": "at right angles to c", "isotope": "69Ga", "quadrupole_coupling_size_MHz": 23.6, "highest_NQR_line_MHz": 11.8}}}, "ground_state": {"method": "r²SCAN", "program": "dft", "energy_above_hull_meV_per_atom": 21, "magnetic_order": "none"}, "notes_on_the_results": {"notes": ["By Löwdin's projections, Ga2's p orbital along the axis of Vzz holds 0.78 electrons, and the two across it 0.63 each on average; Ga3's p orbital along the axis of Vzz holds 0.78 electrons, and the two across it 0.63 each on average; Ga5's p orbital along the axis of Vzz holds 1.05 electrons, and the two across it 0.78 each on average. These counts move charge from anions to cations, so they compare only between sites with like neighbours, and to about 0.03 electron. In our tests such counts followed large changes of a gradient, but not always those of about 10%.", "At La and Mg, a coarser mesh of k-points may change the gradient by up to a quarter, or by 0.04 × 10²¹ V/m² where it is small."]}, "run_times": {"this_property": ["r²SCAN single point with electric field gradients, 2 runs (10 atoms): 17 s (968 k-points) and 30 s (1,960 k-points) on 16 vCPUs (AMD EPYC).", "r²SCAN single point (10 atoms, 432 k-points): 37 s on 4 vCPUs (AMD EPYC).", "Together these used 15 vCPU-minutes."]}}